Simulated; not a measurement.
{"subject": "A step of wet etching: the Ge–H bond of Ge(GeH₃)₃–H, attacked in water by F⁻ with NH₄⁺, with 3 further water molecules", "context": "The cluster is a free molecule that stands for one site of germanium, with no lattice to hold it. The etchant is met in ammonium fluoride. Clusters and etchants are crossed systematically, so this needn't be a workable etch, and one step's rate isn't a film's etch rate.", "cluster_smiles": "[GeH3][Ge:1]([GeH3])([GeH3])[H:2]", "etchant_smiles": "[F-:3].[NH4+]", "numbered_atoms": "1 is the centre, 2 leaves it, and 3 or an atom like it attacks. Protons on N, O, S and halogens are free to move, so the names are of the starting forms.", "total_charge": 0, "method": {"search": "A learned potential (OrbMol-v2), with a correction for the solvent that we fitted to DFT, searched at random for the complexes, intermediates and saddles, with protons passing directly or by way of the other molecules. It kept only paths on which the named etchant breaks the named bond, though a water may bind the centre too, and which leave the cluster's other bonds whole. So an attack by another of the molecules, on another bond or on a capping group may be faster. Most of that search ran on a quicker network that we taught to copy the potential, which then refined the lowest. All structures are closed shells, so no path by way of radicals, or of the solid's own electrons and holes, was searched.", "structures_and_vibrations": "B3LYP-D4 in PySCF, in a C-PCM continuum of water with SMD's radii (but at least 2 Å for metals), then converged the lowest candidates, followed each saddle downhill to both its ends by relaxations in short steps, and gave the vibrations, by differences of its forces. Its basis is def2-SVP on H to F, and def2-TZVP on heavier atoms without the main groups' f functions, with diffuse functions on N, chalcogens and halogens. Every structure, vibration and energy here is from DFT or beyond. ", "energies": "Final energies are single points by PySCF, in the def2-TZVPD basis with density fitting, in SMD's continuum of water at 25 °C, with SMD18's radii for Br and I and at least 2 Å for each metal. Elements past Kr have def2's scalar-relativistic core potentials, and there is no other relativity, no spin–orbit coupling and no counterpoise correction. The second continuum is C-PCM, with 1.2 times the van der Waals radii (1.32 Å for H, and at least 2.4 Å for metals) and no surface tensions. The values in a vacuum are on the same structures. There most ions with two or more negative charges don't bind their last electrons, which only the basis holds in. CCSD(T) is a composite estimate of its basis limit in a vacuum, with ωB97M-V's solvation energy added: Hartree–Fock in quadruple zeta, MP2's correlation extrapolated from triple and quadruple zeta (both by PySCF), and Psi4's DLPNO-CCSD(T) less its local MP2 in triple zeta, with its normal cut-offs, but for a tight one on pairs and looser ones on triples. The bases are jun-cc-pV(n+d)Z for H, B to F and Al to Cl, cc-pwCVnZ for the d block, and aug-cc-pwCVnZ less its highest diffuse shell for the heavier p block, with core potentials from Cu on. The d block's outer cores and the heavier p block's d shells are correlated, and other cores are frozen. On 14 small reactions of ours, the local approximation was 0.014 eV (0.6% of their mean size) from canonical CCSD(T) on average, and at most 0.04 eV (3%), and bound every complex a little too weakly.", "charges_and_bond_orders": "Charges, Wiberg's bond orders (both in intrinsic atomic orbitals) and frontier levels are ωB97M-V's in SMD. Atoms are numbered by their lines in that point's own structure, and angles are in degrees.", "free_energies": "A free energy adds to each method's energy the zero-point and thermal terms of a rigid rotor and harmonic oscillator, with Grimme's free-rotor entropy for soft modes, at 1 mol/L. Each state is the lowest arrangement that was found for it, with no symmetry number or entropy of conformers, so values are for one bond. Changes of conformer and of hydrogen bonds, the moves of protons away from an intermediate's centre or within the reactants' and products' complexes, and a metal's uptake of water are all taken to be fast.", "barriers_and_rates": "The barrier is the largest rise in free energy along the path, from the separate reactants, their complex, or any intermediate that is reached before that rise's top. B3LYP-D4, with estimated thermal terms, judges which minima off the path are so reached. But where such a minimum seemed deep enough to raise the barrier, and its way in lay within about 30 kJ/mol of that top, ωB97M-V at 25 °C settles it for all methods. Every method's barrier is along the path that is lowest by ωB97M-V, which needn't be its own lowest. Rates are Eyring's, with no tunnelling or recrossing. The continuum is that of pure water at 25 °C at every temperature, which is a rough stand-in for a hot or concentrated bath, and its own entropy is counted in the energy. Bringing molecules together costs a gas's entropy here, so a barrier from the separate reactants probably grows too fast with temperature, by roughly 15 kJ/mol in 100 K, and these rates give no reliable activation energy."}, "known_errors": "These calculations missed their check against measurements, in every method. On 31 measured rates of molecules in water, ωB97M-V's barriers are 13 kJ/mol (17%) off on average, which is over a hundredfold in rate. It orders 49 of 53 clearly different pairs of molecules' rates rightly, but its differences are about as far off as the measured ones are large. Against 19 etch rates of Si, Ge and their compounds, each taken as one site's barrier, it's 27 kJ/mol (30%) off, and orders only 16 of 21 clear pairs rightly, so it doesn't predict selectivities. Its 22 activation energies are 30 kJ/mol (51%) too low on average. No molecule tested an oxidation, fluoride's attack on Si, or any bond of Si or Ge but Si–O, and nothing tested HfO₂, ZrO₂, a low-k film or any III–V compound but AlN. For bonds of Ge, ωB97M-V rightly makes SiGe slower than Si in TMAH, but with a barrier 40 kJ/mol (46%) too high. That of Ge in H₂O₂ is 57 (83%) too high, which wrongly makes it slower than Si there, though it really etches far faster. In our own tests, three new searches in place of the one, with an earlier and less thorough way of following them up, moved 102 barriers by 4 kJ/mol (6%) on average, 13 of them by over 10, and by at most 26. Converging and vibrating the structures again in a triple-zeta basis on every atom moved 21 smaller cases' barriers by 1.2 kJ/mol (1.4%) on average, and by at most 4. The forces leave out the grid's response. Adding it, on a finer grid, moved 34 structures' free energies by 0.3 kJ/mol on average (0.4% of a typical barrier), and by at most 3.", "separate_reactants": {"about": "The zero of every level is the cluster alone at 1 mol/L, and the etchant together with its waters at 1 mol/L, each in the continuum. That leaves out the coming together of F⁻ and NH₄⁺ from a dilute bath, whose free energy is −6 kJ/mol by ωB97M-V at 1 mol/L, from three waters round each. The etchant's waters are arranged as in a further search, for forms with fewer hydrogen bonds, whose softer vibrations lower the free energy. ", "cluster": {"centre": "Ge2", "centre's_charge": 0.02, "centre's_neighbours": [{"atoms": "Ge2–H8", "group": "H, which leaves", "length_ang": 1.548, "bond_order": 0.96, "charge": -0.07}, {"atoms": "Ge2–Ge1", "group": "GeH₃", "length_ang": 2.437, "bond_order": 0.99, "charge": 0.28, "angle_from_the_leaving_atom": 109}, {"atoms": "Ge2–Ge3", "group": "GeH₃", "length_ang": 2.438, "bond_order": 0.99, "charge": 0.28, "angle_from_the_leaving_atom": 109}, {"atoms": "Ge2–Ge4", "group": "GeH₃", "length_ang": 2.438, "bond_order": 0.99, "charge": 0.28, "angle_from_the_leaving_atom": 109}], "highest_filled_eV": -9.278, "lowest_empty_eV": 1.232}, "etchant_with_its_waters": {"molecules": "F⁻ + NH₄⁺ + 3 H₂O", "highest_filled_eV": -11.274, "imaginary_modes_counted_as_real_per_cm": ["50i", "33i", "23i", "15i"]}}, "mechanism": "direct: no adduct of the new group was found to lie on the path", "lowest_path_found": [{"point": "the reactants' complex", "molecules": "Ge₄H₁₀ + F⁻ + NH₄⁺ + 3 H₂O", "free_energy_at_25_C_kJ_per_mol": {"ωB97M-V": 36.7, "PBE0-D3(BJ)": 31.9, "r²SCAN-D4": 35.6, "LC-ωPBE-D3(BJ)": 34.5, "ωB97M-V in C-PCM": 55.7}, "energy_without_thermal_terms_by_ωB97M-V_kJ_per_mol": -35.2, "centre": "Ge2", "centre's_charge": 0.02, "centre's_neighbours": [{"atoms": "Ge2–H5", "group": "H, which leaves", "length_ang": 1.55, "bond_order": 0.96, "charge": -0.06}, {"atoms": "Ge2–Ge1", "group": "GeH₃", "length_ang": 2.44, "bond_order": 0.99, "charge": 0.28, "angle_from_the_leaving_atom": 107}, {"atoms": "Ge2–Ge3", "group": "GeH₃", "length_ang": 2.437, "bond_order": 0.99, "charge": 0.27, "angle_from_the_leaving_atom": 108}, {"atoms": "Ge2–Ge4", "group": "GeH₃", "length_ang": 2.438, "bond_order": 0.99, "charge": 0.28, "angle_from_the_leaving_atom": 108}]}, {"point": "saddle 1", "what": "Between the two ends of its descents, Ge2–F6 forms, Ge2–H5 breaks and H23 moves from N7 to H5.", "unstable_mode_per_cm": "531i", "that_mode_mostly_changes": ["N7–H23", "H5–H23"], "free_energy_at_25_C_kJ_per_mol": {"ωB97M-V": 162.0, "PBE0-D3(BJ)": 154.1, "r²SCAN-D4": 144.7, "LC-ωPBE-D3(BJ)": 169.6, "ωB97M-V in C-PCM": 164.2}, "energy_without_thermal_terms_by_ωB97M-V_kJ_per_mol": 102.7, "centre": "Ge2", "centre's_charge": 0.33, "centre's_neighbours": [{"atoms": "Ge2–H5", "group": "H₂, which leaves", "length_ang": 1.976, "bond_order": 0.29, "charge": -0.22}, {"atoms": "Ge2–Ge1", "group": "GeH₃", "length_ang": 2.439, "bond_order": 0.97, "charge": 0.3, "angle_from_the_leaving_atom": 86}, {"atoms": "Ge2–Ge3", "group": "GeH₃", "length_ang": 2.445, "bond_order": 0.97, "charge": 0.28, "angle_from_the_leaving_atom": 89}, {"atoms": "Ge2–Ge4", "group": "GeH₃", "length_ang": 2.44, "bond_order": 0.96, "charge": 0.3, "angle_from_the_leaving_atom": 83}, {"atoms": "Ge2–F6", "group": "F", "length_ang": 2.019, "bond_order": 0.34, "charge": -0.62, "hydrogen_bonds_accepted": 2, "angle_from_the_leaving_atom": 177}], "other_changing_bonds": [{"atoms": "H5–H23", "length_ang": 0.968, "bond_order": 0.5}, {"atoms": "N7–H23", "length_ang": 1.414, "bond_order": 0.35}]}, {"point": "the products' complex", "molecules": "Ge₄H₉F + NH₃ + H₂ + 3 H₂O", "free_energy_at_25_C_kJ_per_mol": {"ωB97M-V": 62.2, "PBE0-D3(BJ)": 71.2, "r²SCAN-D4": 65.4, "LC-ωPBE-D3(BJ)": 74.6, "ωB97M-V in C-PCM": 71.0}, "energy_without_thermal_terms_by_ωB97M-V_kJ_per_mol": 18.6, "centre": "Ge2", "centre's_charge": 0.47, "centre's_neighbours": [{"atoms": "Ge2–H5", "group": "H₂, which leaves", "length_ang": 3.76, "bond_order": 0, "charge": -0.01}, {"atoms": "Ge2–Ge1", "group": "GeH₃", "length_ang": 2.447, "bond_order": 0.96, "charge": 0.29}, {"atoms": "Ge2–Ge3", "group": "GeH₃", "length_ang": 2.449, "bond_order": 0.96, "charge": 0.28}, {"atoms": "Ge2–Ge4", "group": "GeH₃", "length_ang": 2.446, "bond_order": 0.96, "charge": 0.29}, {"atoms": "Ge2–F6", "group": "F", "length_ang": 1.864, "bond_order": 0.54, "charge": -0.57, "hydrogen_bonds_accepted": 2}], "imaginary_modes_counted_as_real_per_cm": ["23i"]}], "barrier": {"at_25_C_kJ_per_mol": {"ωB97M-V": 162.0, "PBE0-D3(BJ)": 154.1, "r²SCAN-D4": 144.7, "LC-ωPBE-D3(BJ)": 169.6, "ωB97M-V in C-PCM": 164.2}, "range_over_the_methods_kJ_per_mol": 24.9, "that_range_as_percent_of_ωB97M-V's_barrier": 15, "by_ωB97M-V_it_runs": "from the separate reactants to saddle 1", "its_parts_by_ωB97M-V_kJ_per_mol": {"energy_in_a_vacuum": 52.8, "the_continuum": 49.8, "zero_point_energy": -1.3, "thermal_enthalpy": -1.4, "minus_T_times_entropy": 62.0}, "the_same_rise_by_the_structures'_B3LYP-D4_kJ_per_mol": 157.9}, "rates": [{"celsius": 25, "barrier_by_ωB97M-V_kJ_per_mol": 162.0, "log10_of_the_rate_per_second_with_1_mol_per_L_of_etchant_with_its_parts_together": {"ωB97M-V": -15.6, "PBE0-D3(BJ)": -14.2, "r²SCAN-D4": -12.6, "LC-ωPBE-D3(BJ)": -16.9, "ωB97M-V in C-PCM": -16.0}}, {"celsius": 80, "barrier_by_ωB97M-V_kJ_per_mol": 173.1, "log10_of_the_rate_per_second_with_1_mol_per_L_of_etchant_with_its_parts_together": {"ωB97M-V": -12.7, "PBE0-D3(BJ)": -11.6, "r²SCAN-D4": -10.2, "LC-ωPBE-D3(BJ)": -13.9, "ωB97M-V in C-PCM": -13.1}}], "net_reaction": {"about": "That bond's reaction with the neutral reagent, between separate molecules in the continuum with no explicit water, each at 1 mol/L but for water, which is pure. Against eight measured equilibria, ωB97M-V's net reactions are 28 kJ/mol (109%) too favourable for the four in which HF replaces a borate's OH, and 6 (47%) off on average for the rest. Against the NBS tables (Wagman et al., J. Phys. Chem. Ref. Data 11, Suppl. 2, 1982), ωB97M-V in SMD hydrates a lone HF 14 kJ/mol (43%) too weakly, and a water 4 kJ/mol (16%) too strongly, which by itself makes the side with HF too high.", "smiles": "F + [GeH3][GeH]([GeH3])[GeH3] >> [F][Ge]([GeH3])([GeH3])[GeH3] + [H][H]", "free_energy_at_25_C_kJ_per_mol": {"ωB97M-V": -24.2, "PBE0-D3(BJ)": -15.7, "r²SCAN-D4": -29.7, "LC-ωPBE-D3(BJ)": -18.0, "CCSD(T)": -15.6, "ωB97M-V in C-PCM": -21.1}, "energy_without_thermal_terms_by_ωB97M-V_kJ_per_mol": -18.2}, "starts_in_the_search": 11053, "series": ["Ge–H, with H or GeH₃ on the centre, in which what changes is the number of GeH₃ groups on the centre", "Ge–H, with OH or GeH₃ on the centre, in which what changes is the number of GeH₃ groups on the centre", "Ge–H, with F or GeH₃ on the centre, in which what changes is the number of GeH₃ groups on the centre", "Ge–H, with SiH₃ or GeH₃ on the centre, in which what changes is the number of GeH₃ groups on the centre", "M–H with three M′H₃ groups, in which what changes is the elements M and M′", "Ge(GeH₃)₃–H with each etchant"], "structures_ang": {"the separate cluster": ["Ge -1.952 -0.707 1.010", "Ge -0.328 0.468 -0.377", "Ge 1.312 1.591 1.034", "Ge 0.790 -1.099 -1.873", "H -2.678 0.264 1.966", "H -1.239 -1.776 1.866", "H -3.017 -1.417 0.147", "H -1.069 1.530 -1.226", "H 0.633 2.601 1.985", "H 2.067 0.556 1.895", "H 2.350 2.356 0.183", "H 1.827 -0.380 -2.762", "H 1.528 -2.177 -1.052", "H -0.224 -1.810 -2.795"], "the reactants' complex": ["Ge 0.325 -3.163 -0.205", "Ge -0.120 -1.496 -1.931", "Ge -1.799 0.129 -1.239", "Ge 1.926 -0.350 -2.600", "H -0.675 -2.247 -3.167", "F 0.383 2.709 1.722", "N 1.216 0.238 1.496", "O 0.938 3.216 -0.795", "O -1.928 1.800 2.485", "O -1.269 -0.869 2.340", "H 1.352 -2.652 0.825", "H 0.893 -4.452 -0.839", "H -0.971 -3.532 0.549", "H -2.426 0.808 -2.476", "H -1.173 1.222 -0.358", "H -2.932 -0.548 -0.437", "H 2.636 0.239 -1.362", "H 1.621 0.814 -3.567", "H 2.911 -1.314 -3.296", "H 2.000 -0.004 2.109", "H -1.068 2.202 2.170", "H 1.481 0.038 0.526", "H 0.380 -0.328 1.754", "H 0.600 2.443 -1.271", "H 0.703 3.039 0.155", "H -2.580 2.041 1.811", "H 0.960 1.267 1.599", "H -1.761 -1.303 1.626", "H -1.622 0.056 2.377"], "saddle 1": ["Ge 2.173 1.362 1.238", "Ge 0.789 0.248 -0.433", "Ge -0.789 -1.475 0.286", "Ge 1.293 0.486 -2.809", "H 2.208 -1.124 -0.511", "F -0.613 1.701 -0.431", "N 2.762 -2.509 1.346", "O -2.359 1.607 1.594", "O -2.702 1.408 -2.174", "O -4.496 0.924 -0.020", "H 3.568 1.664 0.653", "H 2.351 0.447 2.467", "H 1.526 2.685 1.695", "H -0.240 -2.882 -0.021", "H -1.031 -1.366 1.807", "H -2.138 -1.295 -0.437", "H 1.003 -0.842 -3.539", "H 2.786 0.828 -2.994", "H 0.441 1.602 -3.446", "H 3.661 -2.223 1.742", "H 2.828 -3.489 1.060", "H 2.047 -2.429 2.074", "H 2.425 -1.682 0.250", "H -2.081 0.862 2.149", "H -3.776 1.119 0.630", "H -3.403 1.215 -1.515", "H -1.901 1.524 -1.620", "H -1.672 1.661 0.888", "H -4.659 -0.027 0.070"], "the products' complex": ["Ge -0.649 2.530 -2.864", "Ge -0.585 0.680 -1.263", "Ge -0.765 1.392 1.073", "Ge -1.816 -1.315 -1.961", "H -2.836 -1.140 1.137", "F 1.184 0.113 -1.422", "N -0.121 -2.720 1.798", "O 2.090 -1.515 0.701", "O 3.026 1.990 -0.326", "O 2.884 0.643 2.146", "H 0.369 3.610 -2.452", "H -2.064 3.137 -2.871", "H -0.307 2.015 -4.276", "H -0.474 0.233 2.039", "H 0.224 2.544 1.332", "H -2.203 1.899 1.295", "H -1.527 -2.494 -1.016", "H -3.322 -0.997 -1.947", "H -1.385 -1.689 -3.393", "H -0.030 -3.730 1.929", "H -0.936 -2.572 1.198", "H 2.569 -0.183 1.689", "H -0.356 -2.324 2.711", "H 1.277 -1.959 1.094", "H 1.768 -1.042 -0.089", "H 3.023 1.601 0.577", "H 2.420 1.407 -0.819", "H 2.102 0.982 2.606", "H -3.558 -1.096 1.372"]}, "run_times": ["search by a learned potential (OrbMol-v2) plus a model of solvation (29 atoms): 922 s on 32 vCPUs (Intel Xeon).", "convergence of saddles, with the descents to their ends, by B3LYP-D4 in C-PCM water, in PySCF (29 atoms): 3,358 s on 16 vCPUs (AMD EPYC).", "relaxation of the lowest candidates by B3LYP-D4 in C-PCM water, in PySCF, 3 runs (29 atoms): 346 to 723 s each on 16 vCPUs (AMD EPYC, Intel Xeon).", "vibrations by B3LYP-D4 in C-PCM water, in PySCF, 4 runs (29 atoms): 681 to 1,401 s each on 32 vCPUs (AMD EPYC, Intel Xeon).", "search by a learned potential (OrbMol-v2) plus a model of solvation, 3 runs (14 to 15 atoms): 23 to 397 s each on 16 vCPUs (AMD EPYC).", "relaxation of the lowest candidates by B3LYP-D4 in C-PCM water, in PySCF, 2 runs (14 atoms): 34 to 65 s each on 8 vCPUs (AMD EPYC, Intel Xeon).", "vibrations by B3LYP-D4 in C-PCM water, in PySCF, 2 runs (14 atoms): 192 to 234 s each on 16 vCPUs (AMD EPYC, Intel Xeon).", "relaxation of the lowest candidates by B3LYP-D4 in C-PCM water, in PySCF, 3 runs (2 to 15 atoms): 12 to 152 s each on 4 vCPUs (AMD EPYC).", "vibrations by B3LYP-D4 in C-PCM water, in PySCF, 3 runs (2 to 15 atoms): 4 to 250 s each on 4 vCPUs (AMD EPYC).", "search by a learned potential (OrbMol-v2) plus a model of solvation, 2 runs (2 atoms): 11 to 13 s each on 4 vCPUs (AMD EPYC).", "def2-TZVPD single points in PySCF, in four functionals in SMD water, and in ωB97M-V also in C-PCM and a vacuum, 3 runs (29 atoms): 678 to 928 s each on 8 vCPUs (AMD EPYC, Intel Xeon).", "def2-TZVPD single points in PySCF, in four functionals in SMD water, and in ωB97M-V also in C-PCM and a vacuum, 5 runs (2 to 15 atoms): 5 to 223 s each on 4 vCPUs (AMD EPYC)."]}